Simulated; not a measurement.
{"material": "amorphous Si₉₅Al₅ oxide", "family": "silicate glasses and oxynitrides", "design": {"base": "Si", "second": "Al", "second_percent": 5, "third": null, "third_percent": 0, "fourth": null, "fourth_percent": 0, "nitrogen": 0}, "nominal_atomic_percent": {"Al": 1.68, "O": 66.39, "Si": 31.93}, "method": "One cell of this glass, which learned potentials quenched from the melt and DFT then relaxed. One cell's values scatter about the glass's. Springs kept the hot anions from pairing. So fast a quench leaves more disorder than a real glass has, and the composition may really crystallise or unmix. VASP then calculated the cells in r²SCAN+rVV10 at one k-point, without spin. A cell counts as relaxed if no force is over 0.15 eV/Å. A learned potential proposes how the ions follow a strain or a field, and directions in which it slides are pinned. That can leave one cell's modulus a fifth too high. The moduli are Voigt's averages, an upper bound. Neighbours are counted within 1.32 times the cation's usual distance to its three nearest anions, and their means are over the cations. The mean bond length averages each kind of bond's median. The formation energy is from the elements' crystals and molecules, whose runs had their own cutoff and k-meshes, with no correction. The electrons' responses are plain r²SCAN's. The spectrum is of independent electrons on a finer mesh, with the empty bands raised by HSE06's shift. Tauc's line is fitted where α is 30,000 to 200,000 per cm, and no gap is given where it ends well below the cells' lowest transitions. The index is at 633 nm, from ε∞ in a finite field, with that spectrum's dispersion.", "check_against_measurements": {"summary": "Against measurements on dense films and bulk glasses of oxides and oxynitrides, this method's mean error, and its root-mean-square error in a change, were: density 1% low and 5% (45 cases); Young's modulus 18% low and 21% (29 cases); index 1% high and 3% (34 cases); dielectric constant κ 3% low and 37% (76 cases); Tauc gap 13% low and 23% (31 cases, and 1 with no value). Over amorphous materials of all sorts, they were 1% high and 2% for 50 bond lengths, and 1% high and 13% for 53 coordination numbers. No formation energy or thermal conductivity was compared.", "properties": {"density": {"bar": "met", "least_change_taken_as_resolved": "12%"}, "Young's modulus": {"bar": "missed, with an error in a change of 21% (23% among films), against a bar of 11% and 64% for predicting no change", "least_change_taken_as_resolved": "26%"}, "refractive index": {"bar": "missed, with an error in a change of 4.1% among films, against a bar of 3.5% and 19% for predicting no change", "least_change_taken_as_resolved": "7%"}, "dielectric constant κ": {"bar": "missed, with an error in a change of 37% (45% among films), against a bar of 15% and 90% for predicting no change", "least_change_taken_as_resolved": "57%"}, "Tauc gap": {"bar": "missed, with an error in a change of 23%, against a bar of 9% and 39% for predicting no change", "least_change_taken_as_resolved": "26%"}, "mean bond length": {"bar": "missed, with an error in a change of 2.7% among films, against a bar of 2% and 22% for predicting no change", "least_change_taken_as_resolved": "4%"}, "mean coordination number": {"bar": "missed, with an error in a change of 13% (15% among films), against a bar of 10% and 69% for predicting no change", "least_change_taken_as_resolved": "17%"}}}, "atoms_in_the_cell": {"Al": 2, "O": 67, "Si": 32}, "density_g_per_cm3": 2.339, "youngs_modulus_gpa": 81.184, "mean_coordination": 4.0, "mean_bond_length_angstrom": 1.628, "formation_energy_ev_per_atom": -2.958, "static_dielectric_constant": 4.191, "refractive_index": 1.491, "tauc_gap_ev": 7.624, "bulk_modulus_gpa": 46.295, "shear_modulus_gpa": 33.61, "electronic_dielectric_constant": 2.199, "hse06_gap_between_levels_at_gamma_ev": 6.922, "failures": [], "structure_from_the_learned_potential": {"cubic_cell_side_angstrom": 11.291, "positions_angstrom": {"Al": [[10.729, 8.678, 4.068], [5.989, 7.244, 0.152]], "O": [[6.642, 5.788, 8.156], [5.433, 3.741, 8.972], [5.322, 4.575, 6.155], [11.198, 4.173, 9.457], [0.234, 10.424, 9.895], [0.285, 10.068, 3.463], [7.5, 11.138, 1.518], [2.964, 4.313, 10.185], [9.646, 7.317, 0.578], [5.79, 3.362, 3.827], [2.91, 6.956, 10.291], [0.314, 0.686, 6.624], [4.471, 10.307, 9.12], [1.827, 5.663, 3.434], [7.392, 2.435, 8.122], [7.696, 3.61, 5.715], [2.714, 0.502, 7.818], [5.146, 8.676, 11.073], [3.158, 2.068, 0.384], [0.995, 3.45, 0.458], [4.893, 1.438, 9.575], [7.491, 10.89, 4.063], [9.735, 10.837, 8.136], [2.808, 3.255, 3.701], [6.735, 10.746, 10.396], [9.388, 8.775, 9.688], [2.583, 1.234, 5.29], [7.674, 1.872, 11.059], [2.769, 7.469, 1.707], [3.96, 5.794, 8.138], [6.049, 6.636, 1.74], [11.172, 7.76, 5.458], [4.256, 9.267, 5.771], [4.424, 11.056, 0.48], [9.672, 3.547, 0.317], [9.486, 10.496, 5.672], [9.343, 11.17, 11.035], [6.826, 5.669, 4.2], [4.347, 5.607, 3.516], [3.363, 0.831, 2.721], [9.599, 6.208, 9.387], [1.851, 10.088, 5.952], [5.237, 5.79, 10.426], [0.106, 6.016, 7.502], [0.045, 8.631, 7.959], [2.417, 8.214, 4.171], [5.581, 7.95, 3.934], [0.858, 8.447, 0.253], [7.638, 4.408, 10.299], [9.747, 0.472, 2.824], [0.884, 1.386, 3.298], [5.442, 1.934, 1.646], [0.201, 7.56, 2.685], [7.199, 3.846, 1.474], [7.036, 9.142, 5.828], [0.349, 0.088, 1.084], [5.411, 7.174, 6.431], [9.001, 8.691, 3.959], [5.181, 1.258, 7.282], [7.745, 1.96, 3.054], [9.383, 4.194, 7.608], [2.148, 7.64, 6.714], [0.838, 6.126, 0.591], [7.443, 7.166, 10.54], [11.057, 1.693, 10.299], [9.288, 1.71, 6.568], [3.23, 4.495, 1.45]], "Si": [[0.026, 0.144, 2.685], [4.098, 1.11, 1.293], [1.872, 7.225, 3.059], [5.197, 10.197, 10.61], [6.388, 4.945, 9.501], [8.245, 9.743, 4.904], [0.512, 7.489, 6.9], [11.153, 7.376, 1.034], [2.585, 3.562, 0.294], [10.509, 9.634, 8.906], [5.817, 2.244, 8.46], [6.433, 4.298, 4.988], [10.389, 5.156, 8.452], [5.725, 6.472, 3.277], [6.496, 2.784, 2.499], [11.035, 3.237, 10.765], [3.092, 4.699, 3.056], [8.993, 7.361, 10.333], [8.453, 3.006, 7.011], [1.873, 0.33, 6.426], [10.036, 0.298, 6.741], [3.695, 5.658, 9.715], [2.015, 7.27, 0.275], [4.22, 0.452, 8.404], [8.072, 3.385, 0.186], [7.809, 0.257, 11.283], [8.157, 0.43, 2.869], [5.623, 8.434, 5.474], [10.925, 0.211, 10.936], [2.413, 1.676, 3.745], [5.301, 5.809, 7.201], [2.708, 8.77, 5.677]]}}, "structure_relaxed_by_dft": {"cubic_cell_side_angstrom": 11.286, "positions_angstrom": {"Al": [[10.713, 8.664, 4.056], [5.978, 7.225, 0.15]], "O": [[6.629, 5.805, 8.145], [5.437, 3.75, 8.948], [5.311, 4.575, 6.148], [11.21, 4.17, 9.453], [0.24, 10.41, 9.883], [0.28, 10.05, 3.446], [7.505, 11.134, 1.525], [2.966, 4.302, 10.182], [9.622, 7.302, 0.587], [5.792, 3.362, 3.825], [2.893, 6.948, 10.282], [0.314, 0.687, 6.634], [4.479, 10.3, 9.114], [1.826, 5.663, 3.437], [7.396, 2.429, 8.123], [7.688, 3.617, 5.721], [2.715, 0.503, 7.826], [5.142, 8.659, 11.067], [3.161, 2.065, 0.397], [0.996, 3.445, 0.469], [4.893, 1.447, 9.575], [7.493, 10.908, 4.078], [9.722, 10.834, 8.139], [2.815, 3.253, 3.698], [6.738, 10.73, 10.397], [9.379, 8.766, 9.695], [2.585, 1.235, 5.298], [7.668, 1.869, 11.046], [2.759, 7.468, 1.702], [3.949, 5.793, 8.132], [6.05, 6.623, 1.736], [11.166, 7.756, 5.447], [4.251, 9.28, 5.769], [4.429, 11.047, 0.479], [9.67, 3.539, 0.309], [9.49, 10.486, 5.674], [9.348, 11.163, 11.031], [6.828, 5.673, 4.202], [4.348, 5.614, 3.523], [3.375, 0.825, 2.732], [9.604, 6.197, 9.395], [1.842, 10.088, 5.951], [5.226, 5.786, 10.422], [0.105, 6.01, 7.495], [0.027, 8.623, 7.947], [2.421, 8.209, 4.173], [5.588, 7.963, 3.925], [0.832, 8.438, 0.247], [7.634, 4.398, 10.277], [9.752, 0.478, 2.825], [0.893, 1.38, 3.301], [5.447, 1.933, 1.644], [0.193, 7.551, 2.686], [7.195, 3.853, 1.463], [7.032, 9.141, 5.832], [0.359, 0.093, 1.079], [5.389, 7.173, 6.407], [8.984, 8.694, 3.949], [5.189, 1.249, 7.276], [7.756, 1.975, 3.041], [9.379, 4.19, 7.617], [2.147, 7.639, 6.715], [0.828, 6.111, 0.594], [7.426, 7.134, 10.52], [11.061, 1.691, 10.283], [9.283, 1.71, 6.556], [3.235, 4.504, 1.451]], "Si": [[0.035, 0.142, 2.68], [4.104, 1.104, 1.299], [1.866, 7.226, 3.06], [5.199, 10.183, 10.606], [6.387, 4.958, 9.49], [8.24, 9.745, 4.908], [0.508, 7.483, 6.892], [11.131, 7.358, 1.039], [2.588, 3.559, 0.302], [10.495, 9.623, 8.903], [5.818, 2.248, 8.452], [6.43, 4.302, 4.986], [10.392, 5.15, 8.453], [5.726, 6.479, 3.276], [6.497, 2.791, 2.492], [11.039, 3.234, 10.76], [3.094, 4.703, 3.06], [8.979, 7.347, 10.329], [8.452, 3.005, 7.01], [1.873, 0.334, 6.434], [10.031, 0.299, 6.743], [3.685, 5.653, 9.709], [2.0, 7.268, 0.273], [4.225, 0.453, 8.404], [8.068, 3.384, 0.176], [7.812, 0.256, 11.279], [8.161, 0.441, 2.875], [5.616, 8.444, 5.467], [10.93, 0.209, 10.924], [2.423, 1.673, 3.75], [5.285, 5.815, 7.188], [2.705, 8.773, 5.677]]}}, "run_times": ["melt and quench on the learned potential PET-MAD-S 1.6 (with VASP's single points, to correct its pressure), 5 runs (101 atoms): 6,419 to 7,019 s each on 4 vCPUs (AMD EPYC).", "r²SCAN+rVV10 relaxation in VASP, 6 runs (99 to 101 atoms): 194 to 413 s each on 16 vCPUs (AMD EPYC, Intel Xeon).", "r²SCAN response to a field in VASP, 4 runs (101 atoms): 1,042 to 2,317 s each on 16 vCPUs (AMD EPYC).", "r²SCAN+rVV10 force constants in VASP, 4 runs (101 atoms): 458 to 808 s each on 16 vCPUs (AMD EPYC, Intel Xeon).", "r²SCAN+rVV10 elastic constants in VASP, 6 runs (99 to 101 atoms): 796 to 1,124 s each on 16 vCPUs (AMD EPYC).", "HSE06 levels in VASP, 4 runs (101 atoms): 151 to 207 s each on 16 vCPUs (AMD EPYC).", "r²SCAN optical spectrum in VASP, 4 runs (101 atoms): 514 to 1,076 s each on 16 vCPUs (AMD EPYC).", "r²SCAN response to a field in VASP (again, by damped steps, as the Born charges had missed their sum rule), 3 runs (101 atoms): 1,732 to 3,153 s each on 16 vCPUs (AMD EPYC, Intel Xeon).", "melt and quench on the learned potential PET-MAD-S 1.6 (99 atoms): 9,451 s on 4 vCPUs (AMD EPYC)."]}